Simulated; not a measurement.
{"formula": "KTl2CrBr6", "space_group": "R-3", "property": "orbital make-up of the electronic states", "method": {"name": "r²SCAN+U+rVV10 (U = 1 eV on Cr), with Löwdin's projections of the states", "program": "our DFT code", "known_error": "In our tests on eleven compounds of Cr to Ni, VASP's U, which acts on other orbitals than our DFT code's, gave the d states 1 to 9 points more of the valence edge, in one made the lowest empty state another band's, and moved the d states' centre up by up to 0.4 eV and the anion's p down by up to 0.6 in the five where those were compared, while another choice of orbitals often changes a share by 10 to 60% of itself."}, "notes": ["Our DFT code projects the states on free atoms' orbitals, made orthogonal by Löwdin's method, and our own script averages over energy, so counts and shares are approximate.", "A shell's centre is the mean energy of the middle 80% of its filled states, over all its element's atoms, and its marks are the means around their 10% and 90% points. Its count includes its share of the bonds, so a formally empty shell has one too.", "Energies are from the valence-band top, and states are counted down to −17 eV. A shell may have gaps between its marks, so its centre is a mean and needn't be a level. Weight in a distant band can pull a mark far out, and the centre too.", "The U lowers the filled states of the shell that it acts on and raises the empty ones, so these figures depend on its size.", "The shares of the highest filled and the lowest empty state are means over any states that are degenerate with them. Those within 0.3 eV can differ, since a flatter band nearby can outweigh that state.", "The rest of the states lies in shells that aren't named, such as most elements' outer s, or in no orbital, as between the atoms. Most metals' empty p shells aren't projected on, so their neighbours' counts and shares take in part of that weight.", "These states are calculated without spin–orbit coupling, which would split Br 4p and Tl 6p.", "The remaining notes are on the crystal's structure and ground state.", "In our tests on five chlorides and bromides, the gap in r²SCAN with a U was up to 1.5 eV too narrow.", "r²SCAN+U+rVV10 can choose the wrong magnetic order, or give one to a crystal that really has none."], "caution": "The crystal's structure or ground state is in some doubt; see the notes after the results.", "structure": {"cell": {"a": 8.085, "c": 16.987}, "sites": [["K", "3a", 0, 0, 0], ["Tl", "6c", 0, 0, 0.2594], ["Cr", "3b", 0, 0, 0.5], ["Br", "18f", 0.0475, 0.2752, 0.5852]], "relaxed_in": "r²SCAN+U+rVV10 (U = 1 eV on Cr)", "starting_structure": "a calculated one from the Alexandria database"}, "values": {"filled_shells": {"K 3p": {"electrons_per_atom": 6.0, "centre_eV": -12.49, "lower_mark_eV": -12.7, "upper_mark_eV": -12.4}, "Tl 6s": {"electrons_per_atom": 2.0, "centre_eV": -3.51, "lower_mark_eV": -4.6, "upper_mark_eV": -0.5}, "Tl 6p": {"electrons_per_atom": 0.8, "centre_eV": null, "lower_mark_eV": null, "upper_mark_eV": -0.9}, "Cr 3d": {"electrons_per_atom": 4.5, "centre_eV": -2.4, "lower_mark_eV": -4.0, "upper_mark_eV": -0.9}, "Br 4p": {"electrons_per_atom": 5.4, "centre_eV": -1.75, "lower_mark_eV": -3.5, "upper_mark_eV": -0.6}}, "shares_within_0.3_eV_of_the_valence_band_top_percent": {"Br 4p": 75, "Tl 6s": 17, "Cr 3d": 5, "Tl 6p": 2, "the rest": 1}, "shares_within_0.3_eV_of_the_conduction_band_bottom_percent": {"Cr 3d": 56, "Br 4p": 36, "Tl 6p": 1, "the rest": 6}, "shares_of_the_highest_filled_state_percent": {"Br 4p": 68, "Tl 6s": 20, "Cr 3d": 9, "Tl 6p": 2, "the rest": 1}, "shares_of_the_lowest_empty_state_percent": {"Cr 3d": 59, "Br 4p": 29, "Tl 6p": 2, "the rest": 10}, "other_spins_edge_below_the_valence_band_top_eV": 0.23, "other_spins_edge_above_the_conduction_band_bottom_eV": 1.49, "top_and_bottom_have_opposite_spins": false}, "ground_state": {"method": "r²SCAN+U+rVV10", "program": "our DFT code", "energy_above_hull_meV_per_atom": 33, "magnetic_order": "ferromagnetic"}, "notes_on_the_results": {"notes": ["Part of Tl 6p lies far down, among the s bands, which pull its lower mark down to −14.2 eV, and can pull its centre too, which comes out at −3.77 eV, so neither is given as a value.", "The highest energy at which K 3p holds most of the states is −12.42 eV, and the next band begins 2.40 eV above that.", "The remaining notes are on the crystal's structure and ground state.", "The crystal's relaxation moved far from the starting structure.", "The crystal's relaxation began in space group R3 with 10 atoms in the primitive cell, and ended within 0.03 Å of the higher symmetry of space group R-3.", "The spins lie 7.3 Å or more apart and hardly couple, so they would be paramagnetic at all but the lowest temperatures."]}, "run_times": {"this_property": ["Our DFT code, r²SCAN+U+rVV10 single point with density of states (10 atoms, 4×4×4 k-mesh, 9×9×9 k-mesh for the density of states, spin-polarised): 88 s on 16 vCPUs (Intel Xeon)."]}}